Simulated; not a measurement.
{"material": "amorphous Tb₁O₀.₉₁N₀.₃₉ on GaAs", "family": "amorphous insulators on silicon, germanium and other cubic channels", "design": {"channel": "GaAs", "host": "Tb", "guest": null, "share": 0.5, "nitrogen": 0.3}, "what": "one periodic stack of amorphous Tb₁O₀.₉₁N₀.₃₉ and GaAs(001), with two interfaces", "formula": "Ga48Tb54As40N24O57", "method": "A stack is periodic, with two abrupt interfaces on GaAs(001), and has no native oxide, interlayer, hydrogen or fixed charge. Both of the channel's faces end in Ga. The insulator has just enough extra anions to take the electrons of the faces' cut bonds. The insulator was melted and quenched between the faces by the learned potential PET-MAD, with every mass set to 25 u, under restraints that keep the channel whole, its back bonds free of anions, the anions apart and the film unpolarised. Then r²SCAN relaxed it for up to about eight steps at one k-point, with the channel's inner planes held, and lined up the two sides by the potentials at their atoms. The insulator's edges are medians over 6 cells of the glass alone, which PET-MAD quenched and r²SCAN relaxed. They are from PBE0 with 1/ε∞ of exact exchange, in one snapshot of PET-MAD's zero-point and 300 K vibrations. The channel's edges are HSE06's at r²SCAN's lattice, with the valence edge raised as spin–orbit coupling raises r²SCAN's. The code is our DFT code, but for the channel's lattice and spin–orbit shift and the glass's ε∞, which are VASP's.", "check_against_measurements": {"summary": "This method failed its check, against internal photoemission from one group on 12 channels and photoemission from seven groups on silicon. Between channels, a change in the insulator's conduction edge over the channel's valence edge was 0.68 eV off (root mean square), where 0.5 was allowed and predicting no change gives 0.70. A change of insulator was 0.69 eV off for electrons, against 0.64, and 0.87 for holes, against 0.92. Without silica, both were about twice as far off as predicting no change. Against internal photoemission, the conduction edges of insulators other than silica lay 0.5 eV too low on silicon, on average, and 0.5 eV too high on germanium. Barriers for holes were 0.7 eV too high on average, and Al₂O₃'s and HfO₂'s on silicon 0.9 to 2.3 eV too high. Nine of the alloy channels weren't compared, SiGe among them. The channel's gap, which the barrier for electrons subtracts, is unchecked, as are the density, the permittivity and the bonds.", "properties": {}}, "known_limit": "Where our DFT code holds a lanthanide's 4f shell in the core, it uses pslibrary's PAW files with an added f projector. That projector was set by agreement with VASP, so a repeat in VASP isn't wholly independent.", "caveats": ["The potential feels no long-range field, and it sets where the ions near the interface end up, and so the interface's dipole. Melting eight pairs again in r²SCAN moved their mean barriers by up to 0.7 eV, and the standard errors leave that out.", "A stack has a gap if r²SCAN gives it over 0.3 eV at its one k-point. The others are averaged in, and the mean is unsound if they are the majority.", "The learned potential treated Tb as Y. DFT has Tb with its 4f shell in the core, so the edges leave out any 4f levels.", "By our own rule, a cell is partly crystallised if its cations' strongest Bragg peak is over half a perfect crystal's. Glassy ones have 0.15 to 0.4 of it, and some lie between.", "The hybrid's gaps of these glasses can miss those of real films by about 2 eV either way. Silica's is 9.9 eV against a measured 8.9 (Afanas'ev and Stesmans, 2000)."], "this_stack": {"electron_barrier_ev": 0.922, "hole_barrier_ev": 1.044, "r2scan_gap_at_one_k_point_ev": 1.505}, "mean_of_all_stacks": {"electron_barrier_ev": 1.064, "hole_barrier_ev": 0.901, "percent_with_a_gap": 80.0}, "partly_crystallised": false, "strongest_bragg_peak_of_the_cations": 0.286, "mean_atom_of_the_channel_faces": {"bonds_to_insulator_anions": 1.875, "bonds_to_insulator_cations": 0.125, "bonds_along_the_face": 0.0, "share_with_under_four_bonds": 0.125}, "largest_force_left_ev_angstrom": 0.091, "quench_ps": 13.8, "structure_from_learned_potential": {"lattice_angstrom": [[11.336, 0.0, 0.0], [0.0, 11.336, 0.0], [0.0, 0.0, 32.684]], "sites_fractional": [["Ga", 0.0378, 0.0405, 0.4345], ["Ga", 0.2706, 0.2567, 0.4388], ["Ga", 0.9943, 0.5055, 0.4262], ["Ga", 0.2754, 0.7866, 0.4444], ["Ga", 0.5028, 0.9956, 0.4343], ["Ga", 0.7301, 0.196, 0.4353], ["Ga", 0.508, 0.4842, 0.4438], ["Ga", 0.7118, 0.7054, 0.438], ["As", 0.1326, 0.3764, 0.3923], ["As", 0.382, 0.1291, 0.3909], ["As", 0.1326, 0.8787, 0.394], ["As", 0.3764, 0.6239, 0.3992], ["As", 0.6307, 0.3646, 0.3953], ["As", 0.8777, 0.1138, 0.3901], ["As", 0.6196, 0.8594, 0.3925], ["As", 0.8664, 0.6307, 0.3877], ["Ga", 0.9997, 0.2506, 0.3476], ["Ga", 0.2533, 0.0027, 0.3482], ["Ga", 0.0035, 0.7567, 0.3472], ["Ga", 0.2534, 0.5069, 0.3489], ["Ga", 0.5029, 0.2521, 0.3477], ["Ga", 0.746, 0.9894, 0.3479], ["Ga", 0.4939, 0.7444, 0.3484], ["Ga", 0.7466, 0.4941, 0.347], ["As", 0.125, 0.125, 0.3035], ["As", 0.375, 0.375, 0.3035], ["As", 0.125, 0.625, 0.3035], ["As", 0.375, 0.875, 0.3035], ["As", 0.625, 0.125, 0.3035], ["As", 0.875, 0.375, 0.3035], ["As", 0.625, 0.625, 0.3035], ["As", 0.875, 0.875, 0.3035], ["Ga", 0.0, 0.0, 0.2601], ["Ga", 0.25, 0.25, 0.2601], ["Ga", 0.0, 0.5, 0.2601], ["Ga", 0.25, 0.75, 0.2601], ["Ga", 0.5, 0.0, 0.2601], ["Ga", 0.75, 0.25, 0.2601], ["Ga", 0.5, 0.5, 0.2601], ["Ga", 0.75, 0.75, 0.2601], ["As", 0.125, 0.375, 0.2168], ["As", 0.375, 0.125, 0.2168], ["As", 0.125, 0.875, 0.2168], ["As", 0.375, 0.625, 0.2168], ["As", 0.625, 0.375, 0.2168], ["As", 0.875, 0.125, 0.2168], ["As", 0.625, 0.875, 0.2168], ["As", 0.875, 0.625, 0.2168], ["Ga", 0.0, 0.25, 0.1734], ["Ga", 0.25, 0.0, 0.1734], ["Ga", 0.0, 0.75, 0.1734], ["Ga", 0.25, 0.5, 0.1734], ["Ga", 0.5, 0.25, 0.1734], ["Ga", 0.75, 0.0, 0.1734], ["Ga", 0.5, 0.75, 0.1734], ["Ga", 0.75, 0.5, 0.1734], ["As", 0.125, 0.125, 0.1301], ["As", 0.375, 0.375, 0.1301], ["As", 0.125, 0.625, 0.1301], ["As", 0.375, 0.875, 0.1301], ["As", 0.625, 0.125, 0.1301], ["As", 0.875, 0.375, 0.1301], ["As", 0.625, 0.625, 0.1301], ["As", 0.875, 0.875, 0.1301], ["Ga", 0.9984, 0.9995, 0.0843], ["Ga", 0.2436, 0.2556, 0.0876], ["Ga", 0.004, 0.5034, 0.0845], ["Ga", 0.2505, 0.7516, 0.0834], ["Ga", 0.4993, 0.9938, 0.0837], ["Ga", 0.7553, 0.2436, 0.0895], ["Ga", 0.4952, 0.5058, 0.0896], ["Ga", 0.7502, 0.7541, 0.0838], ["As", 0.1258, 0.3765, 0.0391], ["As", 0.3595, 0.1248, 0.046], ["As", 0.1311, 0.888, 0.0362], ["As", 0.3857, 0.6191, 0.0398], ["As", 0.6262, 0.3749, 0.0534], ["As", 0.868, 0.1291, 0.0413], ["As", 0.6326, 0.8789, 0.0329], ["As", 0.8764, 0.6267, 0.0398], ["Ga", 0.98, 0.2641, 0.9956], ["Ga", 0.2114, 0.0692, 0.9922], ["Ga", 0.9757, 0.7882, 0.9985], ["Ga", 0.2898, 0.4608, 0.998], ["Ga", 0.4985, 0.2538, 0.0141], ["Ga", 0.7179, 0.0592, 0.9905], ["Ga", 0.5461, 0.706, 0.9955], ["Ga", 0.7585, 0.4614, 0.0059], ["O", 0.3209, 0.0435, 0.9493], ["O", 0.4336, 0.8553, 0.5481], ["O", 0.1848, 0.5434, 0.842], ["O", 0.4769, 0.7279, 0.9456], ["Tb", 0.6588, 0.7696, 0.7554], ["Tb", 0.4873, 0.4935, 0.9325], ["Tb", 0.9768, 0.1937, 0.8223], ["Tb", 0.9846, 0.7373, 0.4891], ["O", 0.5347, 0.6589, 0.7952], ["N", 0.3869, 0.3622, 0.4713], ["N", 0.3, 0.1762, 0.6173], ["Tb", 0.6575, 0.2349, 0.7642], ["Tb", 0.8052, 0.7251, 0.5978], ["N", 0.8473, 0.8328, 0.7429], ["O", 0.6662, 0.8763, 0.8187], ["Tb", 0.8303, 0.4781, 0.7595], ["Tb", 0.5213, 0.761, 0.6423], ["Tb", 0.4531, 0.3467, 0.838], ["O", 0.8437, 0.5961, 0.8154], ["N", 0.3543, 0.4058, 0.7826], ["O", 0.0687, 0.77, 0.8135], ["O", 0.1242, 0.0478, 0.8814], ["O", 0.7854, 0.4742, 0.8885], ["Tb", 0.6724, 0.9954, 0.5992], ["O", 0.3385, 0.2607, 0.8852], ["Tb", 0.2907, 0.7413, 0.5554], ["O", 0.4136, 0.3549, 0.9786], ["O", 0.7349, 0.717, 0.8871], ["N", 0.6282, 0.3632, 0.6188], ["O", 0.4709, 0.542, 0.868], ["Tb", 0.8243, 0.625, 0.9358], ["O", 0.7147, 0.83, 0.6477], ["O", 0.7926, 0.8006, 0.4757], ["O", 0.6496, 0.5711, 0.9723], ["N", 0.6137, 0.6551, 0.5861], ["O", 0.009, 0.5505, 0.7343], ["Tb", 0.1774, 0.4814, 0.7778], ["N", 0.1424, 0.1554, 0.4607], ["N", 0.8816, 0.9462, 0.8599], ["Tb", 0.5162, 0.2048, 0.5046], ["O", 0.6406, 0.0286, 0.7584], ["O", 0.7184, 0.8694, 0.5507], ["Tb", 0.7833, 0.2948, 0.9148], ["O", 0.3668, 0.9226, 0.4606], ["N", 0.9628, 0.5312, 0.4802], ["O", 0.3744, 0.4135, 0.5981], ["O", 0.0596, 0.0386, 0.792], ["Tb", 0.0778, 0.0236, 0.7258], ["O", 0.5834, 0.1357, 0.5638], ["N", 0.9207, 0.8136, 0.9473], ["N", 0.5045, 0.9643, 0.6337], ["N", 0.976, 0.2815, 0.8841], ["Tb", 0.4711, 0.1646, 0.9215], ["O", 0.627, 0.4147, 0.7987], ["Tb", 0.1729, 0.2329, 0.6634], ["O", 0.2176, 0.1416, 0.7209], ["Tb", 0.6598, 0.5684, 0.8429], ["O", 0.283, 0.5219, 0.945], ["N", 0.1493, 0.4097, 0.5295], ["N", 0.3107, 0.3681, 0.6875], ["O", 0.3287, 0.7319, 0.6278], ["O", 0.4832, 0.1869, 0.799], ["Tb", 0.0172, 0.5168, 0.5631], ["O", 0.3026, 0.6392, 0.7594], ["Tb", 0.3744, 0.0119, 0.5883], ["O", 0.3501, 0.1248, 0.5272], ["Tb", 0.7779, 0.4482, 0.4911], ["Tb", 0.8598, 0.9188, 0.6791], ["Tb", 0.0186, 0.0299, 0.5921], ["O", 0.9922, 0.963, 0.487], ["Tb", 0.6824, 0.4926, 0.6667], ["O", 0.0019, 0.3254, 0.6539], ["O", 0.5115, 0.8316, 0.7137], ["O", 0.9909, 0.6179, 0.8966], ["Tb", 0.9116, 0.7537, 0.8516], ["Tb", 0.5791, 0.7444, 0.5269], ["N", 0.6295, 0.0834, 0.4652], ["Tb", 0.181, 0.6222, 0.9014], ["Tb", 0.3113, 0.5304, 0.6464], ["N", 0.1202, 0.5888, 0.6243], ["N", 0.7612, 0.3485, 0.7151], ["O", 0.2696, 0.7791, 0.8797], ["Tb", 0.2649, 0.2755, 0.5603], ["O", 0.7405, 0.0718, 0.6581], ["O", 0.6892, 0.5903, 0.732], ["N", 0.3432, 0.8812, 0.7981], ["Tb", 0.7936, 0.9823, 0.5024], ["Tb", 0.2611, 0.5184, 0.4894], ["O", 0.8913, 0.0811, 0.7276], ["N", 0.193, 0.7352, 0.4923], ["Tb", 0.962, 0.463, 0.8562], ["Tb", 0.0143, 0.7379, 0.7507], ["Tb", 0.1679, 0.9261, 0.8314], ["O", 0.0069, 0.3755, 0.7972], ["O", 0.1876, 0.9118, 0.5796], ["Tb", 0.3236, 0.8158, 0.7345], ["O", 0.493, 0.5759, 0.6775], ["Tb", 0.207, 0.013, 0.5034], ["Tb", 0.9968, 0.5078, 0.6678], ["O", 0.8794, 0.3854, 0.5484], ["O", 0.7748, 0.0634, 0.936], ["Tb", 0.387, 0.8813, 0.9201], ["N", 0.8571, 0.3688, 0.9726], ["Tb", 0.5318, 0.4834, 0.5684], ["N", 0.0829, 0.1513, 0.9675], ["N", 0.6274, 0.5903, 0.4711], ["Tb", 0.1596, 0.2158, 0.9074], ["O", 0.6274, 0.3597, 0.5257], ["O", 0.5787, 0.3268, 0.9044], ["O", 0.7961, 0.1807, 0.807], ["Tb", 0.8172, 0.9884, 0.788], ["Tb", 0.9609, 0.0008, 0.9206], ["Tb", 0.3608, 0.2449, 0.743], ["O", 0.025, 0.0769, 0.6576], ["Tb", 0.4834, 0.5284, 0.747], ["Tb", 0.5045, 0.9945, 0.8137], ["O", 0.5879, 0.1573, 0.9791], ["Tb", 0.7356, 0.2689, 0.5727], ["O", 0.944, 0.69, 0.5502], ["O", 0.8413, 0.571, 0.6386], ["Tb", 0.136, 0.7865, 0.6381], ["Tb", 0.575, 0.0179, 0.6938], ["Tb", 0.361, 0.6805, 0.8245], ["N", 0.5122, 0.994, 0.8856], ["Tb", 0.4578, 0.2755, 0.6441], ["Tb", 0.018, 0.2731, 0.5045], ["O", 0.9539, 0.8572, 0.6228], ["O", 0.8288, 0.2612, 0.4765], ["O", 0.1058, 0.1505, 0.5477], ["O", 0.3973, 0.5963, 0.5303], ["O", 0.842, 0.0874, 0.5656], ["N", 0.1335, 0.8368, 0.7069], ["Tb", 0.8598, 0.2127, 0.6805], ["O", 0.5167, 0.1991, 0.7066], ["Tb", 0.699, 0.9121, 0.8868]]}, "structure_after_r2scan": {"lattice_angstrom": [[11.336, 0.0, 0.0], [0.0, 11.336, 0.0], [0.0, 0.0, 32.684]], "sites_fractional": [["Ga", 0.0344, 0.0432, 0.4334], ["Ga", 0.2661, 0.2572, 0.4374], ["Ga", 0.9913, 0.4991, 0.4205], ["Ga", 0.2703, 0.7847, 0.4428], ["Ga", 0.4986, 0.9906, 0.4335], ["Ga", 0.7252, 0.1921, 0.4346], ["Ga", 0.5001, 0.4828, 0.4435], ["Ga", 0.7099, 0.7007, 0.4372], ["As", 0.1339, 0.3735, 0.3889], ["As", 0.3808, 0.1279, 0.3907], ["As", 0.1311, 0.8819, 0.393], ["As", 0.3744, 0.6241, 0.3981], ["As", 0.6273, 0.3636, 0.3954], ["As", 0.8747, 0.1146, 0.3891], ["As", 0.6186, 0.8568, 0.3922], ["As", 0.8652, 0.6334, 0.3857], ["Ga", 0.9984, 0.2488, 0.347], ["Ga", 0.2535, 0.0028, 0.3479], ["Ga", 0.0049, 0.7583, 0.3472], ["Ga", 0.2544, 0.5075, 0.3482], ["Ga", 0.5018, 0.2511, 0.3476], ["Ga", 0.7448, 0.9878, 0.348], ["Ga", 0.4926, 0.7426, 0.3482], ["Ga", 0.7447, 0.4923, 0.3473], ["As", 0.125, 0.125, 0.3035], ["As", 0.375, 0.375, 0.3035], ["As", 0.125, 0.625, 0.3035], ["As", 0.375, 0.875, 0.3035], ["As", 0.625, 0.125, 0.3035], ["As", 0.875, 0.375, 0.3035], ["As", 0.625, 0.625, 0.3035], ["As", 0.875, 0.875, 0.3035], ["Ga", 0.0, 0.0, 0.2601], ["Ga", 0.25, 0.25, 0.2601], ["Ga", 0.0, 0.5, 0.2601], ["Ga", 0.25, 0.75, 0.2601], ["Ga", 0.5, 0.0, 0.2601], ["Ga", 0.75, 0.25, 0.2601], ["Ga", 0.5, 0.5, 0.2601], ["Ga", 0.75, 0.75, 0.2601], ["As", 0.125, 0.375, 0.2168], ["As", 0.375, 0.125, 0.2168], ["As", 0.125, 0.875, 0.2168], ["As", 0.375, 0.625, 0.2168], ["As", 0.625, 0.375, 0.2168], ["As", 0.875, 0.125, 0.2168], ["As", 0.625, 0.875, 0.2168], ["As", 0.875, 0.625, 0.2168], ["Ga", 0.0, 0.25, 0.1734], ["Ga", 0.25, 0.0, 0.1734], ["Ga", 0.0, 0.75, 0.1734], ["Ga", 0.25, 0.5, 0.1734], ["Ga", 0.5, 0.25, 0.1734], ["Ga", 0.75, 0.0, 0.1734], ["Ga", 0.5, 0.75, 0.1734], ["Ga", 0.75, 0.5, 0.1734], ["As", 0.125, 0.125, 0.1301], ["As", 0.375, 0.375, 0.1301], ["As", 0.125, 0.625, 0.1301], ["As", 0.375, 0.875, 0.1301], ["As", 0.625, 0.125, 0.1301], ["As", 0.875, 0.375, 0.1301], ["As", 0.625, 0.625, 0.1301], ["As", 0.875, 0.875, 0.1301], ["Ga", 0.9975, 0.0001, 0.0842], ["Ga", 0.2443, 0.2547, 0.0876], ["Ga", 0.004, 0.5042, 0.0846], ["Ga", 0.251, 0.7511, 0.0835], ["Ga", 0.4989, 0.9935, 0.0841], ["Ga", 0.7557, 0.243, 0.09], ["Ga", 0.4945, 0.5062, 0.0898], ["Ga", 0.7514, 0.755, 0.0838], ["As", 0.125, 0.376, 0.0397], ["As", 0.3607, 0.1234, 0.0459], ["As", 0.1328, 0.8898, 0.0363], ["As", 0.3842, 0.6178, 0.0398], ["As", 0.6242, 0.373, 0.0545], ["As", 0.8678, 0.1296, 0.0413], ["As", 0.6304, 0.8774, 0.0335], ["As", 0.8793, 0.6303, 0.0392], ["Ga", 0.978, 0.2676, 0.996], ["Ga", 0.209, 0.0715, 0.9929], ["Ga", 0.9924, 0.7814, 0.9946], ["Ga", 0.29, 0.4571, 0.9986], ["Ga", 0.5001, 0.2523, 0.0139], ["Ga", 0.7156, 0.0554, 0.9923], ["Ga", 0.547, 0.7012, 0.9963], ["Ga", 0.7568, 0.4643, 0.0094], ["O", 0.3134, 0.0476, 0.9488], ["O", 0.437, 0.8527, 0.5458], ["O", 0.2113, 0.5559, 0.8438], ["O", 0.4787, 0.724, 0.9462], ["Tb", 0.6539, 0.7794, 0.7561], ["Tb", 0.4873, 0.4947, 0.9336], ["Tb", 0.986, 0.1786, 0.8281], ["Tb", 0.9801, 0.7149, 0.4893], ["O", 0.5384, 0.6607, 0.7959], ["N", 0.3798, 0.3618, 0.4694], ["N", 0.2929, 0.1718, 0.6163], ["Tb", 0.666, 0.2325, 0.7644], ["Tb", 0.8063, 0.7225, 0.5971], ["N", 0.8487, 0.8292, 0.7423], ["O", 0.6661, 0.8749, 0.821], ["Tb", 0.8064, 0.4922, 0.7599], ["Tb", 0.5182, 0.7592, 0.6416], ["Tb", 0.4573, 0.3509, 0.8387], ["O", 0.8469, 0.5993, 0.8191], ["N", 0.3623, 0.4088, 0.7822], ["O", 0.0732, 0.766, 0.8182], ["O", 0.1164, 0.0702, 0.8762], ["O", 0.7757, 0.4702, 0.8914], ["Tb", 0.6707, 0.9906, 0.5979], ["O", 0.3359, 0.2645, 0.8841], ["Tb", 0.2903, 0.7431, 0.553], ["O", 0.4113, 0.3507, 0.979], ["O", 0.7395, 0.7149, 0.8919], ["N", 0.6256, 0.359, 0.6172], ["O", 0.4746, 0.5458, 0.8692], ["Tb", 0.8306, 0.6063, 0.9384], ["O", 0.7139, 0.8293, 0.6467], ["O", 0.7911, 0.7902, 0.4763], ["O", 0.6493, 0.5698, 0.9749], ["N", 0.6134, 0.6515, 0.5856], ["O", 0.0063, 0.548, 0.7412], ["Tb", 0.1811, 0.4814, 0.7829], ["N", 0.1368, 0.1598, 0.4591], ["N", 0.8829, 0.9458, 0.8622], ["Tb", 0.5097, 0.201, 0.5021], ["O", 0.6417, 0.0206, 0.7591], ["O", 0.722, 0.8626, 0.5499], ["Tb", 0.7757, 0.2898, 0.919], ["O", 0.3623, 0.9184, 0.4588], ["N", 0.9604, 0.5108, 0.4745], ["O", 0.3715, 0.4091, 0.5972], ["O", 0.0454, 0.0177, 0.7915], ["Tb", 0.0728, 0.0241, 0.7257], ["O", 0.5721, 0.1286, 0.5625], ["N", 0.9572, 0.7995, 0.9407], ["N", 0.5013, 0.9644, 0.6335], ["N", 0.9607, 0.274, 0.8893], ["Tb", 0.4645, 0.1667, 0.9219], ["O", 0.6463, 0.4191, 0.7988], ["Tb", 0.1699, 0.2327, 0.6632], ["O", 0.2093, 0.1486, 0.723], ["Tb", 0.6613, 0.5787, 0.8455], ["O", 0.2822, 0.5179, 0.9456], ["N", 0.1408, 0.4171, 0.5339], ["N", 0.3153, 0.3615, 0.6861], ["O", 0.326, 0.7311, 0.6238], ["O", 0.4942, 0.1915, 0.7997], ["Tb", 0.0083, 0.4992, 0.576], ["O", 0.3065, 0.6435, 0.76], ["Tb", 0.3768, 0.0125, 0.5857], ["O", 0.3433, 0.1242, 0.5245], ["Tb", 0.7735, 0.4425, 0.4899], ["Tb", 0.8606, 0.9175, 0.6783], ["Tb", 0.0192, 0.0299, 0.591], ["O", 0.9897, 0.9631, 0.4845], ["Tb", 0.6797, 0.4919, 0.6641], ["O", 0.0011, 0.3311, 0.6483], ["O", 0.5091, 0.8292, 0.7122], ["O", 0.9956, 0.5906, 0.8988], ["Tb", 0.9224, 0.7511, 0.8599], ["Tb", 0.5816, 0.7396, 0.5254], ["N", 0.6264, 0.0775, 0.4636], ["Tb", 0.1825, 0.626, 0.9036], ["Tb", 0.3102, 0.5261, 0.646], ["N", 0.1166, 0.5865, 0.6329], ["N", 0.7664, 0.3566, 0.7124], ["O", 0.2697, 0.789, 0.8813], ["Tb", 0.26, 0.2731, 0.5592], ["O", 0.7389, 0.0712, 0.6561], ["O", 0.6786, 0.5985, 0.7292], ["N", 0.3432, 0.8889, 0.7974], ["Tb", 0.7954, 0.9788, 0.5012], ["Tb", 0.251, 0.5178, 0.4903], ["O", 0.8846, 0.0836, 0.7258], ["N", 0.1876, 0.7263, 0.4892], ["Tb", 0.949, 0.4507, 0.8567], ["Tb", 0.0164, 0.7384, 0.7546], ["Tb", 0.1714, 0.9258, 0.8329], ["O", 0.0441, 0.3559, 0.8066], ["O", 0.1858, 0.9162, 0.5735], ["Tb", 0.3225, 0.8189, 0.7345], ["O", 0.4876, 0.5767, 0.6753], ["Tb", 0.1972, 0.0119, 0.5027], ["Tb", 0.9896, 0.5051, 0.6746], ["O", 0.8714, 0.3812, 0.5474], ["O", 0.7771, 0.0496, 0.9391], ["Tb", 0.3881, 0.8821, 0.9229], ["N", 0.8564, 0.3777, 0.9742], ["Tb", 0.5279, 0.48, 0.567], ["N", 0.0814, 0.1536, 0.9683], ["N", 0.6226, 0.5865, 0.4697], ["Tb", 0.1556, 0.2283, 0.9091], ["O", 0.6202, 0.3543, 0.524], ["O", 0.5737, 0.327, 0.9054], ["O", 0.8052, 0.1773, 0.8064], ["Tb", 0.8232, 0.9843, 0.7893], ["Tb", 0.9642, 0.0041, 0.9211], ["Tb", 0.3622, 0.247, 0.7427], ["O", 0.0219, 0.0786, 0.657], ["Tb", 0.4793, 0.5369, 0.7454], ["Tb", 0.5065, 0.9988, 0.8148], ["O", 0.593, 0.16, 0.9784], ["Tb", 0.7293, 0.2616, 0.5706], ["O", 0.9466, 0.6667, 0.551], ["O", 0.8442, 0.5645, 0.6368], ["Tb", 0.1361, 0.7827, 0.6392], ["Tb", 0.5766, 0.0169, 0.6932], ["Tb", 0.3636, 0.684, 0.8261], ["N", 0.51, 0.9949, 0.8869], ["Tb", 0.4563, 0.269, 0.6432], ["Tb", 0.0119, 0.2819, 0.5032], ["O", 0.9554, 0.8548, 0.6214], ["O", 0.8211, 0.2536, 0.4766], ["O", 0.0988, 0.1543, 0.5457], ["O", 0.3953, 0.594, 0.5284], ["O", 0.8382, 0.0813, 0.5643], ["N", 0.1314, 0.8352, 0.7072], ["Tb", 0.8585, 0.2137, 0.6774], ["O", 0.5197, 0.1977, 0.7065], ["Tb", 0.6984, 0.9087, 0.8882]]}, "definitions": "The barrier for holes is the channel's valence edge less the insulator's, and that for electrons is the insulator's conduction edge less the channel's. By our own rule, the glass's valence edge passes over one filled level for every 20 anions, which in oxides usually puts it 0.2 to 0.7 eV under the highest, and with nitrogen can put it further. Its conduction edge passes over up to as many empty levels that are spread over fewer than ten atoms.", "run_times": ["r²SCAN and HSE06 on the channel's crystal in our DFT code (8 atoms): 46 s on 16 vCPUs (Intel Xeon).", "melt, quench and vibrations of the glass with PET-MAD, 6 runs (99 atoms): 1,347 to 2,157 s each on 4 vCPUs (AMD EPYC).", "r²SCAN relaxation of the glass in our DFT code, 6 runs (99 atoms): 124 to 620 s each on 16 vCPUs (AMD EPYC, Intel Xeon).", "levels of the glass in our DFT code, once with HSE06 and twice with dielectric-dependent PBE0, 6 runs (99 atoms): 419 to 729 s each on 16 vCPUs (Intel Xeon).", "melt and quench of the insulator on the channel with PET-MAD, 10 runs (223 atoms): 815 to 1,514 s each on 16 vCPUs (AMD EPYC).", "r²SCAN relaxation of the stack in our DFT code, 10 runs (223 atoms): 268 to 580 s each on 16 vCPUs (AMD EPYC, Intel Xeon)."]}